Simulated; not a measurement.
{"formula": "Hf2ZnSi2", "space_group": "C2/m", "property": "optical response and colour of a metal", "method": {"name": "r²SCAN", "program": "dft", "known_error": "In our tests on 21 metals, its reflectance near 633 nm missed the measured one by 4 percentage points in the median, but by 19 to 28 in copper, TiN and AuAl₂, and in an earlier test by 38 in VN."}, "notes": ["The spectrum is that of independent particles, without local fields or spin–orbit coupling. The free electrons' damping isn't calculated, but taken as 0.1 eV. The transitions between bands are smeared by 0.1 eV, and their lifetimes, which would smooth peaks and dips, are left out.", "A reflectance is a flat surface's at normal incidence, and the colour is that of its mirror reflection in daylight. They and ε are means over polarisations. The film is free-standing and has that mean ε, and the sunlight is AM1.5G. The sphere is far smaller than the wavelength, and a value for a range is a mean over photon energy. The dip is the lowest clear local minimum from 390 to 750 nm, and its place is only rough.", "The lowest plasmon is taken as the first energy at which ε₁ rises through zero with an ε₂ under 2, or under 5 if that zero is sharp. The strongest peak of energy loss can lie far higher. Over 8 eV ε₁ often grazes zero, so the plasmon can be many eV wide, and another zero could have counted. Its energy hasn't been tested against measurement."], "structure": {"cell": {"a": 10.033, "b": 3.831, "c": 9.461, "beta": 116.28}, "sites": [["Hf", "4i", 0.0129, 0, 0.1787], ["Hf", "4i", 0.1933, 0, 0.6062], ["Zn", "4i", 0.294, 0, 0.1648], ["Si", "4i", 0.3643, 0, 0.9376], ["Si", "4i", 0.4651, 0, 0.6047]], "relaxed_in": "r²SCAN", "starting_structure": "a calculated one from the Alexandria database"}, "values": {"unscreened_plasma_energy_of_free_electrons_eV": 2.36, "least_unscreened_plasma_energy_over_polarisations_eV": 2.09, "polarisation_of_plasmon_and_onset": "in the direction in which the crystal conducts best", "lowest_plasmon_eV": 18.13, "interband_onset_eV": null, "reflectance_percent": {"450 nm": 49, "550 nm": 51, "633 nm": 52, "650 nm": 52}, "permittivity_at_633_nm": {"ε1": 5.6, "ε2": 21}, "dip_in_reflectance": {"wavelength_nm": 390, "reflectance_percent": 46}, "interband_ε2": {"0.5 eV": 66, "0.75 eV": 46, "1 eV": 38, "1.25 eV": 31, "1.5 eV": 26, "2 eV": 21, "3 eV": 16, "5 eV": 12}, "colour_CIELAB": {"L*": 77, "a*": 0, "b*": 2, "C*": 2}, "sunlight_absorbed_by_an_opaque_piece_percent": 45, "daylight_through_a_10_nm_film_percent": 22, "width_of_hyperbolic_range_eV": 0.0, "absorption_of_a_small_sphere_in_water_um2_per_um3": {"400 to 700 nm": 12, "700 to 1350 nm": 4.7}, "mean_interband_ε2_from_800_to_2500_nm": 39}, "ground_state": {"method": "r²SCAN", "program": "dft", "energy_above_hull_meV_per_atom": 70, "magnetic_order": "none"}, "notes_on_the_results": {"notes": ["The free electrons' plasma energy is 2.36 eV (2.5 perpendicular to the ab plane, 2.5 along a and 2.1 along b). The plasmon is given for light polarised in the direction in which the crystal conducts best. That polarisation's ε₁ first rises through zero at 0.30 eV, but with an ε₂ of 121 that is too damped to count as a plasmon. The lowest zero that is sharp, or has little loss, is the plasmon at 18.13 eV.", "For light polarised in the direction in which the crystal conducts best, the ε₂ of the transitions between bands is already over 1 at 0.3 eV, the lowest energy that is looked at, so no onset is given. A clear window, in which it stays under 1 just above the plasmon, is looked for only where the plasmon lies under 5 eV.", "The absorption of a small sphere of it in water has no strong, clear peak between 0.5 and 5 eV, but rises to 44 μm² per μm³ by 5 eV. The sphere's plasmon needs ε₁ near −3.5 and a small ε₂.", "From 3.72 eV to 4.31 eV, ε₁ is negative for one polarisation and positive for another, and that is the widest of several such stretches. But to count as hyperbolic it has to be larger in size than ε₂ in both, and no such range is 0.05 eV wide. Within that stretch it comes nearest at 3.87 eV, where ε is −1.9 + 18i nearly perpendicular to the bc plane and 1.7 + 17i along b."]}, "run_times": {"this_property": ["r²SCAN single point with independent-particle optics (10 atoms, 450 k-points, 143 bands, k·p interpolation between the k-points): 1.9 min on 16 vCPUs (Intel Xeon)."]}}